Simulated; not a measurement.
{"formula": "Cu3SbSe4", "space_group": "I-42m", "property": "the elastic constants, and the bulk, shear and Young's moduli", "method": {"name": "small strains, starting from the crystal as relaxed in vdW-DF3-opt2", "program": "VASP 6.6.1", "run_in": "vdW-DF3-opt2", "as_run": ["VASP strained the relaxed crystal, in vdW-DF3-opt2."], "in_general": "The cell is strained slightly along each independent direction, its atoms are relaxed, and the elastic constants are read from the stresses, in the ground state's own method and magnetic order. The moduli are Hill's means for a dense polycrystal at 0 K. They say how a perfect crystal gives at first, and nothing of when it yields or breaks. Our DFT code, VASP or ABINIT gives the forces and stresses, and our own scripts fit the constants to them. Outside our DFT code they also relax the atoms, and they correct VASP's stress for its cutoff."}, "notes": ["VASP strained the relaxed crystal, in vdW-DF3-opt2."], "structure": {"cell": {"a": 5.684, "c": 11.337}, "sites": [["Cu", "2a", 0, 0, 0], ["Cu", "4d", 0, 0.5, 0.25], ["Sb", "2b", 0, 0, 0.5], ["Se", "8i", 0.2307, 0.2307, 0.135]], "relaxed_in": "vdW-DF3-opt2", "starting_structure": "a measured one from the Crystallography Open Database"}, "values": {"bulk_modulus_in_GPa": 63, "shear_modulus_in_GPa": 19, "Young's_modulus_in_GPa": 52}, "notes_on_the_results": {"notes": ["Elastic constants in GPa (atoms relaxed under strains of about 2%, x along a and y in the plane of a and b): C₁₁ = 79.8, C₁₂ = 55.2, C₁₃ = 54.6, C₃₃ = 78.0, C₄₄ = 26.7, C₆₆ = 24.2.", "A polycrystal, by Hill's mean: bulk modulus 62.9 GPa, shear modulus 19.1 GPa, Young's modulus 52.1 GPa, Poisson's ratio 0.36."]}, "run_times": {"this_calculation": ["The learned potential PET-OMat, finite-difference Hessian to precondition DFT's relaxation, 4 runs (8 atoms): 7 to 9 s each on 4 vCPUs (Intel Xeon), summing to 32 s.", "VASP, vdW-DF3-opt2 relaxation in a fixed cell for the elastic constants, 4 runs (8 atoms, 12×12×12 k-mesh, 3 steps): 14 to 41 min each on 16 vCPUs, summing to 1.7 h.", "Together these used 28 vCPU-hours."]}}